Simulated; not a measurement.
{"formula": "Mg2In3VS8", "space_group": "R-3m", "property": "refractive index and optical absorption", "method": {"name": "r²SCAN by independent particles, moved to HSE06's gap, without excitons, local fields, phonons or spin–orbit coupling", "program": "dft", "known_error": "We have no test on magnets, and in our tests on 54 other crystals with direct gaps over 1.2 eV, it missed the refractive index measured below the gap by 3% on average."}, "notes": ["Spin–orbit coupling, which is left out, may change the gap and this spectrum.", "HSE06 can open a false gap in a magnetic chalcogenide, pnictide or intermetallic compound of V, Cr, Fe, Co or Ni that is really a metal, or make a real gap far too wide: in one of our tests three times the measured one.", "The onsets share the error of HSE06's gap. In our tests on 44 magnetic insulators of 3d metals, HSE06 missed the measured gap, mostly an edge of absorption, by 0.7 eV on average, and was usually too wide.", "The remaining notes are on the crystal's structure and ground state.", "r²SCAN can choose the wrong magnetic order, or give one to a crystal that really has none."], "caution": "Some of these results are doubtful; see the notes after them.", "values": {"refractive_index_at_long_wavelengths": 2.35, "electronic_permittivity": 5.53, "refractive_index_at_589_nm": 2.5, "refractive_index_at_589_nm_by_polarisation": {"across c": 2.48, "along c": 2.56}, "birefringence_at_long_wavelengths": 0.08, "birefringence_at_589_nm": 0.147, "abbe_number": null, "onset_of_direct_absorption_at_1_per_μm_eV": 2.3, "onset_above_band_gap_eV": 0.24, "onset_of_direct_absorption_at_10_per_μm_eV": 2.83, "direct_absorption_at_589_nm_per_μm": 0.072, "efficiency_of_an_ideal_solar_cell_0.5_μm_thick_by_direct_absorption_percent": 11.9}, "structure": {"cell": {"a": 7.566, "c": 18.407}, "sites": [["Mg", "6c", 0, 0, 0.3755], ["In", "9d", 0.5, 0, 0.5], ["V", "3a", 0, 0, 0], ["S", "6c", 0, 0, 0.2428], ["S", "18h", 0.1528, 0.8472, 0.0807]], "relaxed_in": "r²SCAN", "starting_structure": "a calculated one from the Alexandria database"}, "ground_state": {"method": "r²SCAN", "program": "dft", "energy_above_hull_meV_per_atom": 30, "magnetic_order": "antiferromagnetic"}, "notes_on_the_results": {"notes": ["Every transition is moved up by 1.41 eV, which makes the least direct gap 2.06 eV, as in HSE06. That is also its band gap.", "The transition across r²SCAN's least direct gap is forbidden or nearly so: its Kane energy 2|p|²/m is under 0.01 eV. The first transition at that point whose mean Kane energy is 1 eV or more lies 2.11 eV higher.", "Some polarisation reaches 1 per μm at 2.28 eV, but from 2.52 to 2.69 eV none does, and only at 2.76 eV do they all. By axis, it is first reached at 2.30 eV across c and 2.29 eV along c. In between, the strongest absorption falls back to 0.08 per μm, at 2.56 eV.", "Up to 9 eV, the mean ε₂, smoothed by 0.1 eV, has peaks of 0.35 at 2.4 eV, 1.4 at 2.9 eV and 9.8 at 7.6 eV.", "Light of 589 nm lies above the direct gap, so the index there is the real part of a complex one, which we haven't tested and which can change fast with the wavelength. The mean index rises by 0.0876 from 656 to 486 nm, for an Abbe number of 17.2, which doesn't count, since the crystal absorbs at or near those wavelengths.", "Sunlight (AM1.5G) offers 13.3 mA/cm² above the band gap of 2.06 eV, of which a film 500 nm thick on a mirror, with no reflection at its front, absorbs 7.4. With only the radiative loss of a perfect absorber with that gap, a film's efficiency would be 11.9%. That is as uncertain as the absorption near the edge.", "The shift exceeds the gap that it corrects, so the strength of the absorption near the edge is uncertain. Where that absorption is strong, the index is uncertain too, even at long wavelengths. In a magnet one shift for all transitions is crude, and those within an ion's own shell, which colour many such crystals, are missing. Its magnetic order, with its orbitals, has less symmetry than the given structure, and so adds to any difference between polarisations. Domains, or warmth, would average that part out.", "The order of its spins splits polarisations that the given structure makes alike, so the spread of the onsets is unsure, and the birefringence may owe something to that order.", "A weaker band lies below the main absorption, and the onset at 1 per μm may be either's.", "The remaining notes are on the crystal's structure and ground state.", "In its magnetic order, a distortion strains the crystal by up to 0.4% and shifts atoms by up to 0.02 Å, which is averaged out in the structure that is given.", "Without a U, the gap in r²SCAN of a compound with moments on an open d shell can be several times too narrow."]}, "run_times": {"this_property": ["HSE06 single point with band energies (28 atoms, 12 k-points, bands at 7 k-points, spin-polarised): 90 s on 16 vCPUs (AMD EPYC).", "r²SCAN single point with independent-particle optics, 2 runs (28 atoms, 64 k-points, spin-polarised): 63 s (1 k-point for the optics, 50 empty bands) and 53 min (124 empty bands, k·p interpolation between the k-points) on 16 vCPUs (AMD EPYC).", "Together these used 15 vCPU-hours."]}}